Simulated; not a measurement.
{"material": "amorphous La₂Hf₂O₇", "defect": "C in place of O", "method": "These results are calculated by density functional theory, in the hybrid HSE06 unless a key names another functional. The film is modelled by 6 periodic cells, with no surface, which were chosen from 8 for a low energy and a wide gap. First the learned potential PET-MAD-S 1.6 quenched them from the melt at about 80 K/ps, with springs to keep hot anions from pairing. r²SCAN then aged each by keeping whichever of over 100 local disturbances lowered it, and r²SCAN+rVV10 relaxed it to zero stress. Plain r²SCAN then relaxed its atoms once more. Each site is a random O atom of a cell. The film only relaxes about the defect, and isn't melted or annealed with it, so an impurity that was there during growth may be bonded otherwise. Our plane-wave PAW DFT code relaxed each charge at fixed volume and spin, first in r²SCAN (500 eV) from distorted starts and from the neighbouring charges' structures, and then in HSE06 (450 eV) from the best of those, at Γ. Spin–orbit coupling and zero-point motion are left out. Charged cells have Kumagai and Oba's correction, and vertical levels that of Gake et al., both in our own code, with the film's dielectric constants from perturbation theory in r²SCAN, at Γ in one to three of its cells.", "known_error": "In our tests, mostly on vacancies, H and main-group guests in oxides and nitrides, a site's thermodynamic level in HSE06 moved by 0.05 eV in VASP at the same structures (root mean square), by 0.2 in a cell four times as large, and by 0.2 with 60% more starts, which moved a mean of six sites by 0.1. Most hardly moved, and a few by 1 eV or more. Those starts moved HSE06's vertical levels by 0.4 eV, and formation energies in both HSE06 and r²SCAN by 0.2, apart from two sites in Si₃N₄. Where we compared them, HSE06's gaps of such cells lay from about 1.5 eV under measured ones (SiO₂ and AlN) to about 1 over (Nb₂O₅), so whether a level near an edge is in a real film's gap isn't settled.", "check_against_measurements": "In HSE06, eleven vertical levels in amorphous oxides were 0.9 eV from measured absorption, photoemission and detrapping energies (root mean square), which misses our bar of 0.6, though an absorption also has the attraction that these leave out. The error in a change was 1.2 eV, against 2.1 for predicting none. HSE06's thermodynamic levels in two silicate glasses failed against redox potentials in melts: under 80% of pairs were in order, and changes were worse than predicting none. A melt compensates each charge and these cells don't, and the errors follow the defect's charge, by about 1 eV for each unit.", "definitions": "A level is the Fermi level at which two relaxed charges are equal in energy, whatever barrier lies between them. A vertical level keeps the atoms of its first charge, and has no attraction between electron and hole. Each method's edges are its own highest filled and lowest empty levels of the same cell with nothing added. They can be tail states, and they and the film's own traps can lie on the miscoordinated atoms that a fast quench leaves. U is the level at which a charge gains an electron less that at which it loses one. It is given only at sites where every carrier is on or beside the defect, so its mean needn't be the difference of the mean levels. A carrier counts as spread if under about half of it lies in a sphere of 15 atoms' volume. So small a cell can't hold a shallow, hydrogen-like state. A state with no unpaired electron is spin-restricted. Each method has its own state of each charge, which is the lowest that it found, except that one with a spread carrier has to be 0.7 eV lower to count, and one with a carrier trapped elsewhere 0.5 eV. Charges that weren't tried can be lower, as the film itself can trap further carriers. A bond is any contact within 0.45 Å of the covalent radii's sum that no third atom bridges at over 80°. Formation energies have the Fermi level at the method's own valence edge, and exchange atoms with graphite and O₂ molecules. They leave out what the glass itself gained, where undoing the defect shows a gain. An atom's spin or share is that in its Voronoi cell.", "charges_tried": ["+2", "+1", "0", "−1", "−2"], "site": "4 of 6", "place_angstrom": [7.2, 10.55, 3.19], "bonds_of_the_O_that_was_there_in_r2scan": "Hf at 2.04, La at 2.25, La at 2.29 Å", "the_host_cells_atoms_by_number_of_bonds_in_r2scan": {"Hf": {"5": 1, "6": 17, "7": 2}, "La": {"6": 4, "7": 8, "8": 8}, "O": {"3": 20, "4": 45, "5": 5}}, "structure_before_relaxing_made_from_the_r2scan_host": {"lattice_angstrom": [[12.115, -0.033, -0.214], [-0.045, 11.335, 0.431], [-0.214, 0.438, 11.78]], "positions_angstrom": {"Hf1": [11.78, 10.47, 8.44], "Hf2": [11.48, 3.93, 7.73], "Hf3": [9.58, 3.86, 5.01], "Hf4": [0.79, 9.04, 11.22], "Hf5": [2.85, 4.09, 6.02], "Hf6": [7.45, 6.61, 6.14], "Hf7": [3.9, 0.92, 6.34], "Hf8": [0.33, 4.53, 2.94], "Hf9": [9.49, 1.21, 7.01], "Hf10": [3.72, 2.42, 3.08], "Hf11": [0.78, 6.91, 5.06], "Hf12": [2.95, 10.09, 8.84], "Hf13": [5.0, 4.72, 8.55], "Hf14": [10.8, 7.06, 7.2], "Hf15": [3.25, 10.85, 0.73], "Hf16": [1.59, 2.28, 0.96], "Hf17": [5.7, 8.06, 9.37], "Hf18": [6.61, 2.56, 7.28], "Hf19": [8.45, 10.87, 1.61], "Hf20": [7.06, 6.31, 0.39], "La21": [6.86, 10.0, 6.96], "La22": [9.32, 9.34, 10.6], "La23": [10.02, 10.01, 4.84], "La24": [6.19, 8.54, 3.3], "La25": [4.07, 7.78, 6.28], "La26": [6.25, 0.02, 9.93], "La27": [6.33, 4.81, 3.33], "La28": [10.46, 1.84, 10.33], "La29": [0.29, 1.5, 4.88], "La30": [9.88, 6.97, 2.95], "La31": [3.67, 7.39, 0.85], "La32": [7.24, 1.2, 3.9], "La33": [8.31, 4.99, 9.38], "La34": [9.49, 2.85, 1.51], "La35": [5.47, 3.1, 11.91], "La36": [1.91, 6.31, 9.0], "La37": [11.8, 10.57, 1.74], "La38": [2.81, 10.19, 4.06], "La39": [11.21, 5.88, 11.34], "La40": [2.29, 2.3, 9.07], "O41": [7.58, 1.0, 8.11], "O42": [5.24, 6.16, 1.79], "O43": [2.29, 2.12, 6.02], "O44": [8.21, 2.67, 5.99], "O45": [6.75, 4.71, 7.19], "O46": [4.05, 3.92, 4.35], "O47": [6.97, 4.8, 12.55], "O48": [9.63, 3.07, 8.34], "O49": [9.87, 9.27, 2.55], "O50": [8.52, 11.35, 6.06], "O51": [7.59, 1.73, 12.24], "O52": [6.16, 7.61, 7.41], "O53": [1.59, 9.38, 1.24], "O54": [10.88, 2.55, 6.19], "O55": [3.54, 2.99, 1.12], "O56": [4.48, 3.05, 7.15], "O57": [9.78, 11.3, 12.07], "O58": [3.11, 10.34, 6.75], "O59": [10.81, 5.15, 6.13], "O60": [11.02, 7.76, 5.17], "O61": [11.36, 5.74, 8.77], "O62": [7.73, 6.93, 2.14], "O63": [3.67, 7.91, 8.76], "O64": [8.89, 6.51, 7.61], "O65": [11.16, 8.19, 11.64], "O66": [5.08, 9.94, 8.79], "O67": [8.05, 8.41, 5.41], "O68": [10.08, 0.16, 8.59], "O69": [0.92, 4.24, 1.02], "O70": [11.79, 10.57, 10.49], "O71": [5.17, 9.45, 5.15], "O72": [1.14, 8.99, 9.14], "O73": [6.03, 5.98, 9.76], "O74": [3.68, 5.57, 7.15], "O75": [4.15, 9.44, 2.09], "O76": [1.37, 4.11, 7.54], "O77": [9.55, 0.65, 2.72], "O78": [3.93, 0.82, 4.26], "O79": [6.22, 3.16, 9.29], "O80": [11.11, 11.31, 6.64], "O81": [1.38, 11.53, 8.6], "O82": [5.44, 8.06, 11.37], "O83": [8.5, 6.93, 11.04], "O84": [0.31, 10.76, 4.24], "O85": [9.7, 4.05, 11.02], "O86": [10.61, 5.0, 1.75], "O87": [2.54, 0.59, 1.94], "O88": [2.93, 9.93, 10.95], "O89": [0.16, 6.55, 3.17], "O90": [1.44, 4.99, 4.81], "O91": [0.82, 7.02, 7.06], "O92": [1.57, 7.12, 11.24], "O93": [8.52, 5.58, 4.7], "O94": [7.6, 9.7, 0.21], "O95": [7.38, 9.25, 9.27], "O96": [3.92, 0.7, 8.39], "O97": [11.09, 3.34, 3.69], "O98": [11.78, 1.6, 0.8], "O99": [5.69, 2.5, 2.6], "O100": [1.88, 1.43, 11.23], "O101": [4.89, 11.77, 0.14], "O102": [10.6, 8.78, 8.16], "O103": [5.83, 6.6, 4.84], "O104": [2.37, 7.94, 4.63], "O105": [1.59, 2.78, 3.08], "O106": [3.48, 4.38, 9.75], "O107": [12.21, 2.99, 9.39], "O108": [5.9, 1.05, 6.05], "O109": [8.31, 3.3, 3.45], "C110": [7.2, 10.55, 3.19]}}, "gap_in_hse06_ev": 5.4, "gap_in_r2scan_ev": 4.3, "levels": [{"charges": "+2/+1", "above_valence_edge_in_hse06_ev": 3.26, "below_conduction_edge_in_hse06_ev": 2.15, "above_valence_edge_in_r2scan_ev": 2.5}, {"charges": "+1/0", "above_valence_edge_in_hse06_ev": 3.7, "below_conduction_edge_in_hse06_ev": 1.7, "above_valence_edge_in_r2scan_ev": 2.88}, {"charges": "0/−1", "above_valence_edge_in_hse06_ev": 4.23, "below_conduction_edge_in_hse06_ev": 1.17, "above_valence_edge_in_r2scan_ev": 3.32}, {"charges": "−1/−2", "above_valence_edge_in_hse06_ev": 3.37, "below_conduction_edge_in_hse06_ev": 2.04, "above_valence_edge_in_r2scan_ev": 2.6}, {"charges": "0/−2", "above_valence_edge_in_hse06_ev": 3.8, "below_conduction_edge_in_hse06_ev": 1.61, "above_valence_edge_in_r2scan_ev": 2.96}], "vertical_levels": [{"from_charge": "+2", "to_charge": "+1", "above_valence_edge_in_hse06_ev": 4.35, "below_conduction_edge_in_hse06_ev": 1.05}, {"from_charge": "+1", "to_charge": "+2", "above_valence_edge_in_hse06_ev": 2.15, "below_conduction_edge_in_hse06_ev": 3.25}, {"from_charge": "+1", "to_charge": "0", "above_valence_edge_in_hse06_ev": 4.75, "below_conduction_edge_in_hse06_ev": 0.65}, {"from_charge": "0", "to_charge": "+1", "above_valence_edge_in_hse06_ev": 2.6, "below_conduction_edge_in_hse06_ev": 2.8}, {"from_charge": "−1", "to_charge": "0", "above_valence_edge_in_hse06_ev": 1.93, "below_conduction_edge_in_hse06_ev": 3.47}, {"from_charge": "−1", "to_charge": "−2", "above_valence_edge_in_hse06_ev": 4.29, "below_conduction_edge_in_hse06_ev": 1.12}, {"from_charge": "−2", "to_charge": "−1", "above_valence_edge_in_hse06_ev": 2.47, "below_conduction_edge_in_hse06_ev": 2.93}], "u_by_charge_in_hse06_ev": {"+1": 0.45, "0": 0.53, "−1": -0.86}, "gained_by_the_glass_itself_in_hse06_ev": 0.38, "gained_by_the_glass_itself_in_r2scan_ev": 0.38, "states_in_hse06": [{"charge": "+2", "unpaired_electrons": 2, "carriers": "on or beside the defect", "lowest_of_the_charges_tried_at_fermi_levels": "below 3.26 eV", "formation_energy_in_r2scan_ev": 2.45, "correction_included_in_hse06_ev": 0.3, "bonds_of_the_added_C": "O at 1.27, Hf at 2.34, La at 2.65, La at 2.71, La at 3.10 Å", "new_bonds_between_anions": ["O71–C110 at 1.27 Å"], "atoms_with_most_spin": [{"atom": "C110", "spin": 1.09}, {"atom": "O71", "spin": 0.4, "from_the_added_atom_angstrom": 1.3, "bonds": "C at 1.27, La at 2.72 Å"}, {"atom": "La24", "spin": 0.1, "from_the_added_atom_angstrom": 2.7, "bonds": "O at 2.24, O at 2.27, O at 2.42, O at 2.50, C at 2.65 Å"}], "other_minima": [{"uncorrected_energy_over_this_in_hse06_ev": 0.11, "unpaired_electrons": 0}], "unpaired_electrons_tried_in_either_method": [0, 2], "starts": {"HSE06": 2, "r²SCAN": 19}, "largest_force_ev_per_angstrom": 0.021, "relaxed_positions_of_atoms_that_moved_over_0.15_angstrom": {"Hf5": [2.77, 4.43, 6.04], "Hf6": [7.37, 6.52, 6.46], "Hf10": [3.58, 2.61, 3.44], "Hf11": [0.81, 7.01, 4.94], "Hf13": [5.03, 4.62, 8.71], "Hf14": [10.33, 7.16, 7.23], "Hf15": [3.09, 10.85, 0.65], "Hf17": [5.65, 8.14, 9.51], "Hf19": [8.51, 10.73, 1.89], "Hf20": [7.02, 5.86, 0.18], "La21": [7.06, 10.08, 7.23], "La23": [10.11, 9.88, 4.9], "La24": [5.89, 8.54, 1.91], "La26": [6.27, 0.21, 10.05], "La27": [6.36, 4.94, 3.56], "La28": [10.89, 1.73, 10.26], "La30": [9.86, 6.97, 1.86], "La31": [3.35, 5.21, 0.36], "La33": [8.27, 4.51, 9.56], "La35": [5.56, 2.95, 12.42], "La36": [1.91, 6.49, 8.78], "La38": [2.66, 10.25, 3.95], "La39": [11.4, 5.61, 11.05], "O42": [5.4, 5.03, 1.28], "O43": [2.49, 2.35, 5.56], "O45": [6.69, 4.63, 7.34], "O46": [4.01, 4.3, 4.4], "O47": [7.36, 4.36, 11.87], "O48": [9.83, 2.95, 8.38], "O51": [7.32, 1.61, 13.1], "O52": [6.14, 7.85, 7.5], "O55": [3.48, 2.98, 1.35], "O57": [9.54, 11.5, 12.1], "O58": [3.41, 10.29, 6.69], "O60": [11.52, 8.01, 5.74], "O61": [11.56, 5.95, 8.55], "O62": [7.46, 6.6, 2.03], "O64": [8.75, 6.19, 8.01], "O65": [11.2, 8.01, 11.71], "O66": [5.07, 10.06, 9.22], "O67": [8.7, 8.13, 6.23], "O69": [1.17, 4.35, 1.02], "O70": [11.75, 10.4, 10.49], "O71": [6.38, 9.82, 4.61], "O74": [3.96, 5.57, 7.34], "O75": [4.08, 9.86, 2.09], "O76": [1.38, 3.94, 7.47], "O77": [9.64, 0.52, 2.88], "O79": [6.22, 2.98, 9.33], "O82": [5.45, 7.86, 11.55], "O83": [8.63, 6.96, 11.38], "O85": [9.9, 3.76, 10.98], "O86": [10.72, 4.84, 1.45], "O87": [2.19, 0.5, 1.84], "O88": [2.72, 10.04, 10.86], "O89": [-0.2, 6.54, 3.26], "O90": [1.33, 4.99, 4.63], "O91": [1.96, 6.51, 6.5], "O92": [1.54, 6.98, 11.08], "O93": [8.3, 5.52, 4.96], "O94": [7.26, 9.77, 0.58], "O95": [7.39, 9.28, 9.48], "O99": [5.59, 2.62, 3.0], "O100": [1.64, 1.51, 11.16], "O101": [4.7, 11.9, 0.02], "O102": [10.51, 8.73, 8.48], "O103": [5.83, 6.69, 5.07], "O104": [2.4, 8.03, 4.41], "O106": [3.44, 4.57, 10.03], "O107": [12.33, 3.46, 9.52], "C110": [7.25, 9.95, 3.69]}}, {"charge": "+1", "unpaired_electrons": 1, "carriers": "on or beside the defect", "lowest_of_the_charges_tried_at_fermi_levels": "above 3.26 eV and below 3.70 eV", "formation_energy_in_r2scan_ev": 4.95, "correction_included_in_hse06_ev": 0.07, "bonds_of_the_added_C": "O at 1.31, Hf at 2.15, La at 2.53, La at 2.60, La at 3.03 Å", "new_bonds_between_anions": ["O71–C110 at 1.31 Å"], "atoms_with_most_spin": [{"atom": "C110", "spin": 0.53}, {"atom": "O71", "spin": 0.21, "from_the_added_atom_angstrom": 1.3, "bonds": "C at 1.31, La at 2.78 Å"}], "unpaired_electrons_tried_in_either_method": [1, 3], "starts": {"HSE06": 1, "r²SCAN": 21}, "largest_force_ev_per_angstrom": 0.035, "relaxed_positions_of_atoms_that_moved_over_0.15_angstrom": {"Hf5": [2.76, 4.42, 6.04], "Hf6": [7.37, 6.51, 6.47], "Hf10": [3.59, 2.6, 3.43], "Hf11": [0.82, 7.01, 4.95], "Hf13": [5.03, 4.63, 8.72], "Hf14": [10.33, 7.17, 7.24], "Hf15": [3.12, 10.85, 0.65], "Hf17": [5.66, 8.14, 9.53], "Hf19": [8.51, 10.7, 1.95], "Hf20": [7.02, 5.88, 0.21], "La21": [7.04, 10.07, 7.2], "La24": [5.98, 8.58, 2.07], "La26": [6.33, 0.17, 10.09], "La27": [6.37, 4.91, 3.56], "La28": [10.88, 1.72, 10.27], "La30": [9.89, 6.97, 1.86], "La31": [3.38, 5.24, 0.37], "La33": [8.27, 4.51, 9.58], "La34": [9.56, 2.71, 1.49], "La35": [5.59, 2.95, 12.42], "La36": [1.91, 6.49, 8.79], "La38": [2.69, 10.24, 3.94], "La39": [11.41, 5.6, 11.06], "O42": [5.42, 5.02, 1.3], "O43": [2.48, 2.34, 5.56], "O45": [6.68, 4.63, 7.34], "O46": [4.02, 4.28, 4.41], "O47": [7.36, 4.38, 11.86], "O48": [9.83, 2.95, 8.38], "O49": [10.01, 9.22, 2.49], "O51": [7.37, 1.61, 13.13], "O52": [6.13, 7.85, 7.5], "O55": [3.51, 3.01, 1.35], "O57": [9.59, 11.5, 12.09], "O58": [3.44, 10.27, 6.69], "O60": [11.52, 8.01, 5.73], "O61": [11.55, 5.95, 8.55], "O62": [7.49, 6.58, 2.06], "O64": [8.74, 6.18, 8.01], "O65": [11.21, 8.01, 11.71], "O66": [5.07, 10.06, 9.26], "O67": [8.69, 8.13, 6.23], "O69": [1.2, 4.37, 1.02], "O70": [11.77, 10.4, 10.48], "O71": [6.4, 9.8, 4.51], "O72": [1.17, 8.93, 9.0], "O74": [3.96, 5.56, 7.34], "O75": [4.1, 9.84, 2.08], "O76": [1.37, 3.93, 7.46], "O77": [9.88, 0.55, 2.82], "O79": [6.22, 2.99, 9.34], "O82": [5.47, 7.86, 11.56], "O83": [8.63, 6.97, 11.39], "O85": [9.9, 3.76, 10.99], "O86": [10.74, 4.84, 1.45], "O87": [2.25, 0.53, 1.84], "O88": [2.71, 10.04, 10.86], "O89": [-0.17, 6.55, 3.25], "O90": [1.34, 4.99, 4.63], "O91": [1.95, 6.51, 6.51], "O92": [1.55, 7.0, 11.08], "O93": [8.3, 5.5, 4.98], "O94": [7.37, 9.73, 0.54], "O95": [7.4, 9.28, 9.46], "O96": [3.83, 0.73, 8.27], "O99": [5.59, 2.6, 2.99], "O100": [1.69, 1.52, 11.15], "O101": [4.74, 11.88, 0.03], "O102": [10.51, 8.72, 8.48], "O103": [5.83, 6.67, 5.07], "O104": [2.41, 8.02, 4.42], "O106": [3.44, 4.58, 10.03], "O107": [12.33, 3.47, 9.52], "C110": [7.34, 10.04, 3.62]}}, {"charge": "0", "unpaired_electrons": 0, "carriers": "on or beside the defect", "lowest_of_the_charges_tried_at_fermi_levels": "above 3.70 eV and below 3.80 eV", "formation_energy_in_r2scan_ev": 7.82, "bonds_of_the_added_C": "O at 1.39, Hf at 2.06, La at 2.44, La at 2.47, La at 2.87 Å", "new_bonds_between_anions": ["O71–C110 at 1.39 Å"], "unpaired_electrons_tried_in_either_method": [0, 2], "starts": {"HSE06": 1, "r²SCAN": 31}, "largest_force_ev_per_angstrom": 0.016, "relaxed_positions_of_atoms_that_moved_over_0.15_angstrom": {"Hf5": [2.77, 4.4, 6.02], "Hf6": [7.37, 6.52, 6.45], "Hf10": [3.59, 2.58, 3.38], "Hf11": [0.84, 7.02, 4.92], "Hf13": [5.03, 4.66, 8.71], "Hf14": [10.33, 7.16, 7.22], "Hf17": [5.66, 8.15, 9.54], "Hf19": [8.52, 10.67, 2.02], "Hf20": [7.02, 5.93, 0.23], "La21": [6.99, 10.1, 7.16], "La24": [6.05, 8.6, 2.3], "La26": [6.44, 0.08, 10.19], "La27": [6.38, 4.88, 3.55], "La28": [10.85, 1.72, 10.26], "La30": [9.9, 6.97, 1.86], "La31": [3.41, 5.28, 0.36], "La33": [8.27, 4.54, 9.59], "La34": [9.56, 2.69, 1.5], "La35": [5.62, 2.96, 12.36], "La36": [1.91, 6.5, 8.78], "La38": [2.71, 10.26, 3.94], "La39": [11.42, 5.6, 11.06], "O42": [5.43, 5.03, 1.31], "O43": [2.46, 2.32, 5.54], "O45": [6.67, 4.64, 7.32], "O46": [4.03, 4.24, 4.39], "O47": [7.36, 4.42, 11.86], "O48": [9.84, 2.95, 8.39], "O49": [10.12, 9.21, 2.45], "O51": [7.41, 1.63, 13.04], "O52": [6.14, 7.85, 7.49], "O55": [3.52, 3.05, 1.3], "O57": [9.56, 11.49, 12.03], "O58": [3.44, 10.28, 6.68], "O60": [11.52, 7.99, 5.71], "O61": [11.56, 5.94, 8.54], "O62": [7.51, 6.56, 2.09], "O63": [3.72, 8.05, 8.7], "O64": [8.74, 6.19, 8.0], "O65": [11.23, 8.0, 11.7], "O66": [5.07, 10.08, 9.29], "O67": [8.72, 8.1, 6.21], "O69": [1.21, 4.38, 1.01], "O70": [11.78, 10.39, 10.48], "O71": [6.49, 9.87, 4.67], "O72": [1.18, 8.94, 8.99], "O74": [3.96, 5.57, 7.31], "O75": [4.14, 9.83, 2.11], "O76": [1.37, 3.94, 7.45], "O77": [9.96, 0.53, 2.79], "O82": [5.43, 7.85, 11.55], "O83": [8.64, 6.99, 11.39], "O85": [9.9, 3.77, 10.99], "O86": [10.75, 4.83, 1.44], "O87": [2.35, 0.58, 1.85], "O88": [2.73, 10.04, 10.86], "O89": [-0.14, 6.54, 3.23], "O90": [1.35, 5.0, 4.61], "O91": [1.95, 6.51, 6.5], "O92": [1.57, 7.01, 11.07], "O93": [8.3, 5.49, 4.97], "O94": [7.42, 9.61, 0.63], "O95": [7.4, 9.28, 9.49], "O96": [3.81, 0.73, 8.26], "O99": [5.58, 2.6, 2.92], "O100": [1.75, 1.51, 11.15], "O101": [4.81, 11.84, 0.03], "O102": [10.53, 8.71, 8.48], "O103": [5.84, 6.7, 5.02], "O104": [2.44, 8.03, 4.4], "O106": [3.44, 4.62, 10.01], "O107": [12.34, 3.45, 9.52], "C110": [7.43, 10.07, 3.66]}}, {"charge": "−1", "unpaired_electrons": 1, "carriers": "on or beside the defect", "formation_energy_in_r2scan_ev": 11.14, "correction_included_in_hse06_ev": 0.07, "bonds_of_the_added_C": "La at 2.23, Hf at 2.26, La at 2.56, La at 2.65, La at 3.19 Å", "atoms_with_most_spin": [{"atom": "C110", "spin": 0.68}, {"atom": "La24", "spin": 0.15, "from_the_added_atom_angstrom": 2.2, "bonds": "C at 2.23, O at 2.37, O at 2.37, O at 2.59, O at 2.65 Å"}], "other_minima": [{"uncorrected_energy_over_this_in_hse06_ev": 0.21, "unpaired_electrons": 1}], "unpaired_electrons_tried_in_either_method": [1], "starts": {"HSE06": 2, "r²SCAN": 30}, "largest_force_ev_per_angstrom": 0.049, "relaxed_positions_of_atoms_that_moved_over_0.15_angstrom": {"Hf2": [11.5, 4.07, 7.68], "Hf5": [2.7, 4.4, 6.03], "Hf6": [7.39, 6.42, 6.43], "Hf10": [3.67, 2.65, 3.42], "Hf11": [0.76, 6.98, 4.92], "Hf13": [5.03, 4.62, 8.72], "Hf14": [10.32, 7.17, 7.18], "Hf16": [1.72, 2.26, 1.03], "Hf19": [8.57, 10.74, 1.75], "Hf20": [6.97, 6.04, 0.23], "La21": [6.83, 9.92, 6.77], "La22": [9.32, 9.21, 10.47], "La24": [6.05, 8.6, 3.13], "La25": [4.05, 7.61, 6.12], "La27": [6.48, 4.88, 3.48], "La28": [11.01, 1.76, 10.25], "La30": [9.94, 7.0, 1.78], "La31": [3.44, 5.36, 0.37], "La33": [8.26, 4.51, 9.61], "La34": [9.62, 2.65, 1.42], "La35": [5.63, 2.96, 12.33], "La36": [1.91, 6.47, 8.78], "La37": [11.9, 10.77, 1.8], "La39": [11.5, 5.54, 11.04], "O42": [5.45, 5.1, 1.32], "O43": [2.46, 2.36, 5.59], "O45": [6.65, 4.6, 7.28], "O46": [4.07, 4.29, 4.46], "O47": [7.35, 4.49, 11.86], "O48": [9.9, 2.98, 8.39], "O49": [10.14, 9.31, 2.16], "O51": [7.35, 1.63, 13.08], "O55": [3.6, 3.08, 1.33], "O57": [9.75, 12.08, 12.34], "O58": [2.94, 10.56, 6.73], "O60": [11.44, 8.01, 5.65], "O61": [11.56, 5.99, 8.5], "O62": [7.52, 6.67, 2.07], "O63": [3.63, 8.05, 8.61], "O64": [8.78, 6.11, 7.96], "O65": [11.24, 7.91, 11.63], "O67": [8.65, 8.07, 6.21], "O69": [1.3, 4.41, 1.02], "O70": [11.66, 10.37, 10.56], "O71": [5.04, 9.39, 5.12], "O74": [3.88, 5.49, 7.36], "O75": [4.23, 9.76, 2.15], "O76": [1.35, 3.88, 7.47], "O77": [9.7, 0.52, 2.95], "O79": [6.19, 3.02, 9.35], "O81": [1.17, 11.75, 8.78], "O82": [5.36, 7.81, 11.37], "O83": [8.59, 7.05, 11.34], "O85": [9.92, 3.76, 10.96], "O86": [10.77, 4.82, 1.4], "O88": [2.76, 10.04, 10.85], "O89": [-0.19, 6.5, 3.21], "O90": [1.35, 4.98, 4.57], "O91": [1.84, 6.45, 6.51], "O92": [1.59, 7.03, 11.05], "O93": [8.36, 5.45, 4.94], "O94": [7.76, 9.88, 0.14], "O98": [11.91, 1.89, 0.97], "O99": [5.66, 2.64, 2.93], "O100": [1.67, 1.48, 11.2], "O101": [4.78, 11.86, 0.03], "O102": [10.49, 8.73, 8.41], "O103": [5.95, 6.69, 4.89], "O104": [2.31, 8.02, 4.4], "O106": [3.48, 4.62, 10.06], "O107": [12.38, 3.61, 9.58], "C110": [7.64, 10.05, 3.69]}}, {"charge": "−2", "unpaired_electrons": 0, "lowest_of_the_charges_tried_at_fermi_levels": "above 3.80 eV", "formation_energy_in_r2scan_ev": 13.75, "correction_included_in_hse06_ev": 0.3, "bonds_of_the_added_C": "Hf at 2.14, La at 2.27, La at 2.47, La at 2.57, La at 3.18 Å", "other_minima": [{"uncorrected_energy_over_this_in_hse06_ev": 0.16, "unpaired_electrons": 0}], "unpaired_electrons_tried_in_either_method": [0], "starts": {"HSE06": 2, "r²SCAN": 14}, "largest_force_ev_per_angstrom": 0.022, "relaxed_positions_of_atoms_that_moved_over_0.15_angstrom": {"Hf2": [11.51, 4.07, 7.68], "Hf5": [2.71, 4.37, 6.02], "Hf6": [7.39, 6.39, 6.45], "Hf10": [3.67, 2.6, 3.41], "Hf13": [5.04, 4.61, 8.72], "Hf14": [10.32, 7.17, 7.19], "Hf16": [1.75, 2.28, 1.01], "Hf19": [8.58, 10.71, 1.83], "Hf20": [7.0, 6.0, 0.24], "La21": [6.83, 9.88, 6.72], "La24": [6.06, 8.57, 3.12], "La25": [4.05, 7.59, 6.14], "La27": [6.49, 4.84, 3.5], "La28": [11.03, 1.74, 10.26], "La30": [9.95, 7.0, 1.8], "La31": [3.48, 5.38, 0.38], "La33": [8.27, 4.47, 9.61], "La34": [9.66, 2.63, 1.44], "La35": [5.66, 2.95, 12.35], "La36": [1.92, 6.46, 8.8], "La37": [11.9, 10.81, 1.83], "La39": [11.51, 5.54, 11.04], "O41": [7.67, 1.09, 8.2], "O42": [5.49, 5.05, 1.33], "O43": [2.44, 2.32, 5.57], "O45": [6.65, 4.58, 7.29], "O46": [4.08, 4.24, 4.45], "O47": [7.37, 4.47, 11.84], "O48": [9.93, 2.96, 8.4], "O49": [10.18, 9.29, 2.18], "O51": [7.42, 1.65, 13.15], "O55": [3.63, 3.1, 1.32], "O57": [9.76, 12.06, 12.3], "O58": [2.97, 10.52, 6.75], "O60": [11.43, 8.0, 5.66], "O61": [11.57, 5.98, 8.51], "O62": [7.55, 6.61, 2.09], "O63": [3.64, 8.03, 8.62], "O64": [8.79, 6.07, 7.97], "O65": [11.26, 7.92, 11.65], "O66": [5.06, 10.01, 8.96], "O67": [8.64, 8.05, 6.23], "O69": [1.33, 4.43, 1.02], "O70": [11.68, 10.36, 10.55], "O71": [5.06, 9.35, 5.14], "O74": [3.88, 5.47, 7.35], "O75": [4.24, 9.76, 2.14], "O76": [1.36, 3.86, 7.46], "O77": [10.04, 0.57, 2.92], "O79": [6.17, 3.0, 9.36], "O81": [1.18, 11.73, 8.78], "O82": [5.35, 7.75, 11.39], "O83": [8.61, 7.06, 11.37], "O84": [0.48, 10.81, 4.25], "O85": [9.94, 3.77, 10.96], "O86": [10.8, 4.83, 1.4], "O88": [2.77, 10.04, 10.86], "O89": [-0.17, 6.51, 3.23], "O90": [1.38, 4.99, 4.57], "O91": [1.83, 6.44, 6.54], "O92": [1.62, 7.05, 11.07], "O93": [8.37, 5.44, 4.96], "O94": [7.76, 9.86, 0.2], "O98": [11.94, 1.91, 0.91], "O99": [5.66, 2.6, 2.93], "O100": [1.72, 1.48, 11.2], "O102": [10.49, 8.71, 8.44], "O104": [2.32, 8.0, 4.42], "O106": [3.48, 4.64, 10.07], "O107": [12.41, 3.61, 9.58], "C110": [7.67, 10.08, 3.66]}}]}